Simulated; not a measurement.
{"formula": "K2ZnSn", "space_group": "Cmcm", "property": "Mössbauer parameters", "of": {"nucleus": "119Sn"}, "method": {"name": "r²SCAN", "program": "dft", "known_error": "In our tests its isomer shifts missed 27 measured ones by 0.12 mm/s on average, and its splittings were typically a quarter off, and too large for tin(II)."}, "notes": ["The parameters are for atoms at rest. Velocities are for the γ ray of 23.87 keV. The splitting has the sign of eQVzz, for the excited level's tabulated quadrupole moment Q of −132 mb (Stone, IAEA, INDC(NDS)-0833, 2021).", "The isomer shift is against CaSnO₃ or SnO₂, from the density at the nucleus by a straight line that is fitted to the measured shifts of 27 sites. How well it ranks similar crystals hasn't been tested.", "Spin–orbit coupling is left out, which can move the gradients at and beside Sn. In our tests it moved some heavy elements' by next to nothing, and Bi's in Bi₂Se₃ by over half.", "Where the asymmetry is near 1, the signs and Vzz's axis say little."], "caution": "The crystal's structure or ground state is in some doubt; see the notes after the results.", "structure": {"cell": {"a": 10.882, "b": 8.205, "c": 6.358}, "sites": [["K", "8g", 0.1693, 0.3514, 0.25], ["Zn", "4a", 0, 0, 0], ["Sn", "4c", 0, 0.7513, 0.25]], "relaxed_in": "r²SCAN", "starting_structure": "a calculated one, made by putting other elements into a structure from the Materials Project or the Crystallography Open Database and relaxing it with the learned potential PET-OMat"}, "values": {"sites": {"Sn": {"isomer_shift_mm_per_s": 1.98, "quadrupole_splitting_mm_per_s": -0.17, "Vzz_1e21_V_per_m2": 1.75, "asymmetry": 0.97, "Vzz_axis": "along b"}}}, "ground_state": {"method": "r²SCAN", "program": "dft", "energy_above_hull_meV_per_atom": 0, "magnetic_order": "none"}, "notes_on_the_results": {"notes": ["By Löwdin's projections, Sn's valence shell holds 1.70 s and 4.06 p electrons, of which the p orbital along the axis of Vzz holds 1.30 electrons, and the two across it 1.38 each on average. These counts move charge from anions to cations, so they compare only between sites with like neighbours, and to about 0.03 electron. In our tests an imbalance of under 0.2 electron followed the gradient poorly. In a few test crystals an s electron was worth about +3.6 mm/s of shift, and a p electron −0.4.", "The remaining notes are on the crystal's structure and ground state.", "In r²SCAN, a gap as narrow as this crystal's is often half the real one, or less."]}, "run_times": {"this_property": ["r²SCAN single point with electric field gradients (8 atoms, 144 k-points): 15 s on 4 vCPUs (Intel Xeon).", "r²SCAN single point (8 atoms, 144 k-points): 18 s on 4 vCPUs (Intel Xeon).", "Together these used 2.2 vCPU-minutes."]}}